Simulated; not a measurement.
{"formula": "LaAgSbO", "space_group": "P4/nmm", "property": "orbital make-up of the electronic states", "method": {"name": "r²SCAN, with Löwdin's projections of the states", "program": "our DFT code", "known_error": "In our tests on 61 crystals, our DFT code and VASP agreed within 0.05 eV on a centre and 1 point on a share nine times in ten, but another choice of orbitals often changes a share by 10 to 60% of itself, and typically moves a centre by 0.1 eV, or by 0.3 for an early metal's d and 0.7 for a metal's p."}, "notes": ["Our DFT code projects the states on free atoms' orbitals, made orthogonal by Löwdin's method, and our own script averages over energy, so counts and shares are approximate.", "A shell's centre is the mean energy of the middle 80% of its filled states, over all its element's atoms, and its marks are the means around their 10% and 90% points. Its count includes its share of the bonds, so a formally empty shell has one too.", "What a shell has below the lowest energy that is counted, as in the 2s bands of N, O and F, is left out, so its count can be short.", "Energies are from the Fermi level, and states are counted down to −12 eV, or −17 for Sb 5s. A shell may have gaps between its marks, so its centre is a mean and needn't be a level. Weight in a distant band can pull a mark far out, and the centre too.", "Densities of states are of both spins, and are converged to about 5%, except beside narrow peaks and in dips. Those at the Fermi level are averaged over about 0.1 eV, so beside a steep edge they take in its tail.", "The rest of the states lies in shells that aren't named, such as most elements' outer s, or in no orbital, as between the atoms. Most metals' empty p shells aren't projected on, so their neighbours' counts and shares take in part of that weight.", "The d shell of La is wide enough to take in part of the neighbours' states, so its weight in the filled states and at the Fermi level can be too high.", "The f shell of La is empty in the free atom, so its count is mixed in from other states, and its weight in the filled states and at the Fermi level depends much on the projection.", "These states are calculated without spin–orbit coupling, which would split Sb 5p."], "structure": {"origin_choice": 2, "cell": {"a": 4.144, "c": 10.438}, "sites": [["La", "2c", 0.25, 0.25, 0.3859], ["Ag", "2a", 0.75, 0.25, 0], ["Sb", "2c", 0.25, 0.25, 0.8147], ["O", "2b", 0.75, 0.25, 0.5]], "relaxed_in": "r²SCAN", "starting_structure": "a calculated one from the Alexandria database"}, "values": {"filled_shells": {"La 5d": {"electrons_per_atom": 1.4, "centre_eV": -3.94, "lower_mark_eV": -5.9, "upper_mark_eV": -1.1}, "La 4f": {"electrons_per_atom": 0.2, "centre_eV": -3.09, "lower_mark_eV": -4.4, "upper_mark_eV": -0.7}, "Ag 4d": {"electrons_per_atom": 9.8, "centre_eV": -4.57, "lower_mark_eV": -5.4, "upper_mark_eV": -3.3}, "Sb 5s": {"electrons_per_atom": 1.7, "centre_eV": -9.13, "lower_mark_eV": -9.8, "upper_mark_eV": -5.1}, "Sb 5p": {"electrons_per_atom": 3.9, "centre_eV": -2.06, "lower_mark_eV": -5.0, "upper_mark_eV": -0.4}, "O 2p": {"electrons_per_atom": 4.7, "centre_eV": -3.97, "lower_mark_eV": -4.6, "upper_mark_eV": -3.1}}, "states_at_the_fermi_level_per_eV_per_atom": 0.26, "mean_states_per_eV_per_atom_in_ranges_from_the_fermi_level": {"−1.5 to 0 eV": 0.46, "−0.3 to 0 eV": 0.3, "0 to 0.3 eV": 0.25, "0 to 1.5 eV": 0.17}, "shares_at_the_fermi_level_percent": {"Sb 5p": 69, "Ag 4d": 10, "La 5d": 8, "La 4f": 3, "Sb 5s": 2, "O 2p": 2, "the rest": 6}, "states_at_the_fermi_level_per_eV_per_atom_of_its_element": {"La 5d": 0.087, "La 4f": 0.026, "Ag 4d": 0.11, "Sb 5s": 0.02, "Sb 5p": 0.73, "O 2p": 0.02}}, "ground_state": {"method": "r²SCAN", "program": "our DFT code", "energy_above_hull_meV_per_atom": 34, "magnetic_order": "none"}, "notes_on_the_results": {"notes": ["Within 1.5 eV of the Fermi level the density of states, per eV and atom and averaged over about 0.1 eV, is highest (0.74) at −0.95 eV. It stays above half of that from −1.18 to −0.33 eV. Within 1.5 eV of the Fermi level it is lowest (0.000) at the upper end of that range."]}, "run_times": {"this_property": ["Our DFT code, r²SCAN single point with density of states (8 atoms, 324 k-points, 1,792-point k-mesh for the density of states): 12 s on 16 vCPUs (AMD EPYC)."]}}